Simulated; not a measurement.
{"material": "monolayer MoSe₂ on Td-MoTe₂", "family": "contacts to monolayer semiconductors", "design": {"channel": "MoSe2", "contact": "Td-MoTe2", "face": null}, "system": "monolayer MoSe₂ on Td-MoTe₂", "channel": "MoSe₂", "contact": "Td-MoTe₂", "contact_structure": "Td, of 1T′ sheets", "contact_face": "(001)", "method": "One unstrained sheet on a slab of the contact, relaxed in r²SCAN+rVV10 by our DFT code, with 0.1 eV of Gaussian smearing, from a structure that the learned potential PET-MAD had chosen and relaxed. The free sheet's HSE06 band edges, with spin–orbit shifts from r²SCAN in VASP, are placed by the electrostatic potential at the sheet's innermost atoms. The values are the cells' weighted mean.", "check_against_measurements": {"summary": "Against published spectra of 18 monolayers on clean conductors (such as those of Bruix et al.), hole barriers were 0.20 eV off (root mean square, and 0.64 at worst), and the change from one channel to another 0.13 eV off, while three monolayer transistors' electron barriers (Xing et al. and Liu et al.) were 0.16 to 0.63 eV under the calculated ones. The change from one contact to another is much less sure: in those spectra it was 0.23 eV off, no better than predicting no change (0.20), and in devices, mostly of thicker flakes that were calculated as one sheet, it was 0.34 eV off against 0.42, a gain that rests on one laboratory's series, with only 5 of 14 large calculated changes measured at half their size or more. One more measured contact gave no result, as its relaxation didn't settle. A later comparison, with one spectrum each of MoSSe, WSSe, PtTe₂, phosphorene, arsenene and PbI₂ (such as that of Sakano et al.), was worse: their hole barriers were 0.38 eV off (0.73 for phosphorene), and a change of channel 0.41 eV, against 0.73 for predicting none. Beyond those, only the dichalcogenides of Mo and W, PtSe₂, InSe and GaSe were compared. The other properties, the metallic compounds and most of the other contacts weren't.", "properties": {"electron barrier": {"bar": "missed, with an error of 0.23 eV in a change of contact in spectra, against 0.20 for predicting no change, though it met the bar in devices and, over all the spectra, for a change of channel", "least_change_taken_as_resolved": "0.45 eV"}, "hole barrier": {"bar": "missed, with an error of 0.23 eV in a change of contact in spectra, against 0.20 for predicting no change, though it met the bar in devices and, over all the spectra, for a change of channel", "least_change_taken_as_resolved": "0.45 eV"}}, "failed": {"a barrier's change between two contacts, against spectra": "an error in a change of 0.23 eV, against a bar of 0.40 and 0.20 for predicting no change, though it beat that against devices"}}, "limits": "This is an ideal, clean and static contact to an undoped sheet, unlike a metal that is evaporated straight onto one. The free sheet's edges are moved rigidly, which leaves out the contact's screening of the gap and the mixing of their states. Barriers read from transistors can be far lower. Only pure Fe, Co and Ni have spin, and no charge density wave is looked for, though a contact's free top layer can relax into one. The sheet can shift one thin slab's work function by up to about 0.3 eV.", "definitions": "The electron barrier is the sheet's conduction edge less the Fermi level, and the hole barrier the Fermi level less its valence edge. The spacing is between the two facing planes of atoms. The work of separation parts the two without letting either relax.", "free_sheet": {"structure": "2H", "lattice_A": [3.304, 3.304], "ionisation_energy_eV": 5.622, "electron_affinity_eV": 3.817}, "values": {"electron_barrier_eV": 0.959, "hole_barrier_eV": 0.846, "work_function_of_slab_underside_eV": 4.721, "vacuum_level_change_on_adding_sheet_eV": 0.061, "rigid_work_of_separation_J_per_m2": 0.274, "spacing_between_outer_planes_A": 3.499}, "cells": [{"contact_thickness": "2 layers", "contact_strains": [0.0075, -0.0287], "area_A2": 151.23, "weight": 0.448, "values": {"electron_barrier_eV": 0.863, "hole_barrier_eV": 0.942, "work_function_of_slab_underside_eV": 4.6, "vacuum_level_change_on_adding_sheet_eV": 0.086, "rigid_work_of_separation_J_per_m2": 0.277, "spacing_between_outer_planes_A": 3.511}, "largest_force_eV_per_A": 0.025, "structure_from_learned_potential": {"cell_A": [[-3.304, 11.444, 0.0], [-13.215, 0.0, 0.0], [0.0, 0.0, 32.365]], "symbols": ["Mo", "Se", "Se", "Mo", "Se", "Se", "Mo", "Se", "Se", "Mo", "Se", "Se", "Mo", "Se", "Se", "Mo", "Se", "Se", "Mo", "Se", "Se", "Mo", "Se", "Se", "Mo", "Se", "Se", "Mo", "Se", "Se", "Mo", "Se", "Se", "Mo", "Se", "Se", "Mo", "Se", "Se", "Mo", "Se", "Se", "Mo", "Se", "Se", "Mo", "Se", "Se", "Te", "Te", "Te", "Te", "Te", "Te", "Te", "Te", "Te", "Te", "Te", "Te", "Te", "Te", "Mo", "Mo", "Mo", "Mo", "Mo", "Mo", "Mo", "Mo", "Mo", "Mo", "Mo", "Mo", "Mo", "Mo", "Te", "Te", "Te", "Te", "Te", "Te", "Te", "Te", "Te", "Te", "Te", "Te", "Te", "Te", "Te", "Te", "Te", "Te", "Te", "Te", "Te", "Te", "Te", "Te", "Te", "Te", "Te", "Te", "Mo", "Mo", "Mo", "Mo", "Mo", "Mo", "Mo", "Mo", "Mo", "Mo", "Mo", "Mo", "Mo", "Mo", "Te", "Te", "Te", "Te", "Te", "Te", "Te", "Te", "Te", "Te", "Te", "Te", "Te", "Te"], "positions_A": [[-11.696, 0.262, 23.701], [-11.692, 2.176, 25.349], [-11.695, 2.161, 22.044], [-13.344, 3.128, 23.694], [-13.341, 5.038, 25.345], [-13.345, 5.035, 22.033], [-14.995, 5.991, 23.694], [-14.995, 7.894, 25.353], [-15.003, 7.899, 22.04], [-16.654, 8.844, 23.706], [-16.651, 10.754, 25.361], [-16.66, 10.747, 22.06], [-8.396, 0.273, 23.697], [-8.395, 2.179, 25.35], [-8.384, 2.176, 22.035], [-10.042, 3.127, 23.688], [-10.046, 5.036, 25.34], [-10.042, 5.032, 22.03], [-11.694, 5.991, 23.684], [-11.698, 7.895, 25.345], [-11.696, 7.91, 22.038], [-13.35, 8.854, 23.692], [-13.348, 10.756, 25.353], [-13.349, 10.761, 22.037], [-5.086, 0.274, 23.712], [-5.089, 2.184, 25.362], [-5.075, 2.182, 22.057], [-6.74, 3.132, 23.697], [-6.746, 5.039, 25.35], [-6.738, 5.038, 22.039], [-8.395, 5.991, 23.687], [-8.399, 7.893, 25.351], [-8.397, 7.906, 22.039], [-10.046, 8.855, 23.697], [-10.05, 10.76, 25.358], [-10.038, 10.774, 22.057], [-1.787, 0.267, 23.71], [-1.778, 2.178, 25.359], [-1.78, 2.17, 22.047], [-3.429, 3.132, 23.706], [-3.432, 5.041, 25.355], [-3.43, 5.036, 22.046], [-5.089, 5.988, 23.699], [-5.094, 7.893, 25.359], [-5.098, 7.896, 22.053], [-6.747, 8.852, 23.703], [-6.743, 10.756, 25.365], [-6.743, 10.764, 22.054], [-10.13, 9.798, 18.504], [-3.982, 8.188, 18.508], [-11.073, 6.537, 18.51], [-4.947, 4.905, 18.516], [-12.023, 3.282, 18.5], [-5.904, 1.627, 18.506], [0.26, 0.02, 18.494], [-6.607, 10.636, 17.92], [-13.685, 9.001, 17.948], [-7.548, 7.363, 17.937], [-1.417, 5.728, 17.949], [-8.498, 4.093, 17.942], [-2.366, 2.46, 17.93], [-9.444, 0.827, 17.937], [-9.012, 11.252, 16.529], [-2.868, 9.626, 16.529], [-9.952, 7.98, 16.531], [-3.815, 6.348, 16.541], [-10.894, 4.719, 16.528], [-4.765, 3.077, 16.537], [-11.838, 1.456, 16.52], [-11.694, 10.203, 16.341], [-5.551, 8.567, 16.339], [-12.639, 6.936, 16.346], [-6.502, 5.297, 16.344], [-13.584, 3.669, 16.335], [-7.45, 2.028, 16.337], [-1.306, 0.399, 16.328], [-7.954, 9.188, 14.954], [-15.036, 7.555, 14.96], [-8.897, 5.921, 14.953], [-2.771, 4.288, 14.959], [-9.843, 2.657, 14.946], [-3.713, 1.018, 14.952], [-14.09, 10.828, 14.95], [-7.271, 0.204, 14.361], [-4.434, 10.012, 14.358], [-11.518, 8.379, 14.365], [-5.375, 6.74, 14.368], [-12.462, 5.117, 14.362], [-6.323, 3.474, 14.365], [-13.406, 1.847, 14.353], [-8.132, 10.97, 11.139], [-15.211, 9.335, 11.139], [-9.076, 7.7, 11.139], [-2.94, 6.066, 11.139], [-10.02, 4.431, 11.139], [-3.884, 2.796, 11.139], [-10.964, 1.161, 11.139], [-11.642, 10.145, 10.553], [-5.506, 8.51, 10.553], [-12.586, 6.875, 10.553], [-6.45, 5.24, 10.553], [-13.53, 3.605, 10.553], [-7.394, 1.97, 10.553], [-1.259, 0.335, 10.553], [-9.232, 9.503, 9.158], [-3.096, 7.868, 9.158], [-10.176, 6.233, 9.158], [-4.04, 4.598, 9.158], [-11.12, 2.963, 9.158], [-4.984, 1.328, 9.158], [-15.367, 11.137, 9.158], [-6.552, 10.549, 8.974], [-13.632, 8.914, 8.974], [-7.496, 7.28, 8.974], [-14.576, 5.645, 8.974], [-8.44, 4.01, 8.974], [-2.305, 2.375, 8.974], [-9.384, 0.74, 8.974], [-6.976, 0.098, 7.557], [-4.144, 9.908, 7.557], [-11.223, 8.273, 7.557], [-5.088, 6.638, 7.557], [-12.167, 5.003, 7.557], [-6.032, 3.368, 7.557], [-13.111, 1.733, 7.557], [-7.643, 9.079, 7.0], [-14.722, 7.444, 7.0], [-8.587, 5.81, 7.0], [-2.452, 4.175, 7.0], [-9.531, 2.54, 7.0], [-3.396, 0.905, 7.0], [-13.779, 10.714, 7.0]]}, "structure_after_dft": {"cell_A": [[-3.304, 11.444, 0.0], [-13.215, 0.0, 0.0], [0.0, 0.0, 32.365]], "symbols": ["Mo", "Se", "Se", "Mo", "Se", "Se", "Mo", "Se", "Se", "Mo", "Se", "Se", "Mo", "Se", "Se", "Mo", "Se", "Se", "Mo", "Se", "Se", "Mo", "Se", "Se", "Mo", "Se", "Se", "Mo", "Se", "Se", "Mo", "Se", "Se", "Mo", "Se", "Se", "Mo", "Se", "Se", "Mo", "Se", "Se", "Mo", "Se", "Se", "Mo", "Se", "Se", "Te", "Te", "Te", "Te", "Te", "Te", "Te", "Te", "Te", "Te", "Te", "Te", "Te", "Te", "Mo", "Mo", "Mo", "Mo", "Mo", "Mo", "Mo", "Mo", "Mo", "Mo", "Mo", "Mo", "Mo", "Mo", "Te", "Te", "Te", "Te", "Te", "Te", "Te", "Te", "Te", "Te", "Te", "Te", "Te", "Te", "Te", "Te", "Te", "Te", "Te", "Te", "Te", "Te", "Te", "Te", "Te", "Te", "Te", "Te", "Mo", "Mo", "Mo", "Mo", "Mo", "Mo", "Mo", "Mo", "Mo", "Mo", "Mo", "Mo", "Mo", "Mo", "Te", "Te", "Te", "Te", "Te", "Te", "Te", "Te", "Te", "Te", "Te", "Te", "Te", "Te"], "positions_A": [[-11.694, 0.257, 23.631], [-11.689, 2.175, 25.277], [-11.691, 2.155, 21.972], [-13.341, 3.127, 23.619], [-13.335, 5.039, 25.269], [-13.345, 5.034, 21.951], [-14.991, 5.993, 23.62], [-14.993, 7.894, 25.282], [-15.003, 7.898, 21.958], [-16.654, 8.838, 23.634], [-16.651, 10.749, 25.291], [-16.661, 10.742, 21.992], [-8.396, 0.275, 23.624], [-8.392, 2.181, 25.277], [-8.387, 2.176, 21.953], [-10.039, 3.127, 23.615], [-10.045, 5.039, 25.265], [-10.039, 5.031, 21.948], [-11.692, 5.992, 23.604], [-11.695, 7.896, 25.268], [-11.699, 7.914, 21.958], [-13.351, 8.855, 23.619], [-13.344, 10.756, 25.283], [-13.35, 10.76, 21.956], [-5.082, 0.277, 23.638], [-5.085, 2.189, 25.288], [-5.069, 2.186, 21.985], [-6.74, 3.133, 23.621], [-6.747, 5.039, 25.275], [-6.742, 5.037, 21.957], [-8.395, 5.994, 23.612], [-8.402, 7.896, 25.277], [-8.395, 7.908, 21.955], [-10.044, 8.859, 23.619], [-10.048, 10.764, 25.283], [-10.037, 10.781, 21.982], [-1.786, 0.267, 23.638], [-1.772, 2.18, 25.288], [-1.778, 2.169, 21.968], [-3.422, 3.135, 23.634], [-3.428, 5.044, 25.283], [-3.425, 5.037, 21.968], [-5.089, 5.985, 23.623], [-5.097, 7.889, 25.286], [-5.102, 7.894, 21.98], [-6.749, 8.855, 23.631], [-6.742, 10.758, 25.295], [-6.742, 10.765, 21.974], [-10.15, 9.766, 18.454], [-3.997, 8.16, 18.458], [-11.092, 6.506, 18.459], [-4.968, 4.878, 18.463], [-12.043, 3.259, 18.45], [-5.921, 1.598, 18.453], [0.245, -0.003, 18.445], [-6.671, 10.606, 17.895], [-13.75, 8.975, 17.908], [-7.613, 7.33, 17.902], [-1.484, 5.702, 17.91], [-8.562, 4.063, 17.901], [-2.43, 2.434, 17.897], [-9.505, 0.802, 17.898], [-9.052, 11.23, 16.484], [-2.908, 9.615, 16.484], [-9.992, 7.96, 16.483], [-3.858, 6.335, 16.494], [-10.935, 4.703, 16.479], [-4.806, 3.063, 16.49], [-11.875, 1.447, 16.474], [-11.755, 10.174, 16.318], [-5.618, 8.539, 16.321], [-12.703, 6.905, 16.323], [-6.565, 5.267, 16.317], [-13.649, 3.641, 16.313], [-7.509, 2.001, 16.31], [-1.373, 0.37, 16.312], [-7.992, 9.167, 14.917], [-15.075, 7.539, 14.923], [-8.935, 5.9, 14.911], [-2.809, 4.271, 14.92], [-9.88, 2.639, 14.906], [-3.751, 0.998, 14.917], [-14.127, 10.812, 14.915], [-7.356, 0.184, 14.338], [-4.524, 9.997, 14.341], [-11.607, 8.36, 14.343], [-5.465, 6.726, 14.345], [-12.553, 5.098, 14.339], [-6.408, 3.457, 14.338], [-13.496, 1.829, 14.334], [-8.132, 10.97, 11.258], [-15.211, 9.335, 11.258], [-9.076, 7.7, 11.258], [-2.94, 6.066, 11.258], [-10.02, 4.431, 11.258], [-3.884, 2.796, 11.258], [-10.964, 1.161, 11.258], [-11.642, 10.145, 10.668], [-5.506, 8.51, 10.668], [-12.586, 6.875, 10.668], [-6.45, 5.24, 10.668], [-13.53, 3.605, 10.668], [-7.394, 1.97, 10.668], [-1.259, 0.335, 10.668], [-9.232, 9.503, 9.283], [-3.096, 7.868, 9.283], [-10.176, 6.233, 9.283], [-4.04, 4.598, 9.283], [-11.12, 2.963, 9.283], [-4.984, 1.328, 9.283], [-15.367, 11.137, 9.283], [-6.552, 10.549, 9.096], [-13.632, 8.914, 9.096], [-7.496, 7.28, 9.096], [-14.576, 5.645, 9.096], [-8.44, 4.01, 9.096], [-2.305, 2.375, 9.096], [-9.384, 0.74, 9.096], [-6.976, 0.098, 7.701], [-4.144, 9.908, 7.701], [-11.223, 8.273, 7.701], [-5.088, 6.638, 7.701], [-12.167, 5.003, 7.701], [-6.032, 3.368, 7.701], [-13.111, 1.733, 7.701], [-7.643, 9.079, 7.124], [-14.722, 7.444, 7.124], [-8.587, 5.81, 7.124], [-2.452, 4.175, 7.124], [-9.531, 2.54, 7.124], [-3.396, 0.905, 7.124], [-13.779, 10.714, 7.124]]}}, {"contact_thickness": "2 layers", "contact_strains": [0.0309, -0.0137], "area_A2": 179.59, "weight": 0.552, "values": {"electron_barrier_eV": 1.037, "hole_barrier_eV": 0.768, "work_function_of_slab_underside_eV": 4.819, "vacuum_level_change_on_adding_sheet_eV": 0.041, "rigid_work_of_separation_J_per_m2": 0.272, "spacing_between_outer_planes_A": 3.489}, "largest_force_eV_per_A": 0.027, "structure_from_learned_potential": {"cell_A": [[-1.652, -14.305, 0.0], [11.563, -8.583, 0.0], [0.0, 0.0, 32.031]], "symbols": ["Mo", "Se", "Se", "Mo", "Se", "Se", "Mo", "Se", "Se", "Mo", "Se", "Se", "Mo", "Se", "Se", "Mo", "Se", "Se", "Mo", "Se", "Se", "Mo", "Se", "Se", "Mo", "Se", "Se", "Mo", "Se", "Se", "Mo", "Se", "Se", "Mo", "Se", "Se", "Mo", "Se", "Se", "Mo", "Se", "Se", "Mo", "Se", "Se", "Mo", "Se", "Se", "Mo", "Se", "Se", "Mo", "Se", "Se", "Mo", "Se", "Se", "Te", "Te", "Te", "Te", "Te", "Te", "Te", "Te", "Te", "Te", "Te", "Te", "Te", "Te", "Te", "Te", "Mo", "Mo", "Mo", "Mo", "Mo", "Mo", "Mo", "Mo", "Mo", "Mo", "Mo", "Mo", "Mo", "Mo", "Mo", "Mo", "Te", "Te", "Te", "Te", "Te", "Te", "Te", "Te", "Te", "Te", "Te", "Te", "Te", "Te", "Te", "Te", "Te", "Te", "Te", "Te", "Te", "Te", "Te", "Te", "Te", "Te", "Te", "Te", "Te", "Te", "Te", "Te", "Mo", "Mo", "Mo", "Mo", "Mo", "Mo", "Mo", "Mo", "Mo", "Mo", "Mo", "Mo", "Mo", "Mo", "Mo", "Mo", "Te", "Te", "Te", "Te", "Te", "Te", "Te", "Te", "Te", "Te", "Te", "Te", "Te", "Te", "Te", "Te"], "positions_A": [[2.326, -29.691, 23.354], [2.327, -27.785, 25.013], [2.324, -27.775, 21.708], [0.672, -26.829, 23.363], [0.676, -24.928, 25.028], [0.676, -24.92, 21.714], [-0.972, -23.966, 23.377], [-0.983, -22.058, 25.03], [-0.975, -22.064, 21.715], [7.278, -32.552, 23.373], [7.274, -30.641, 25.021], [7.28, -30.652, 21.712], [5.625, -29.692, 23.357], [5.629, -27.784, 25.01], [5.626, -27.781, 21.7], [3.978, -26.825, 23.36], [3.982, -24.925, 25.022], [3.983, -24.909, 21.714], [2.325, -23.97, 23.373], [2.319, -22.063, 25.031], [2.317, -22.06, 21.729], [0.667, -21.105, 23.373], [0.669, -19.193, 25.019], [0.675, -19.201, 21.705], [-0.98, -18.245, 23.356], [-0.976, -16.339, 25.012], [-0.978, -16.336, 21.7], [8.93, -29.695, 23.366], [8.931, -27.781, 25.013], [8.931, -27.794, 21.709], [7.28, -26.83, 23.356], [7.286, -24.926, 25.015], [7.285, -24.917, 21.704], [5.633, -23.965, 23.367], [5.63, -22.065, 25.03], [5.629, -22.058, 21.714], [3.976, -21.114, 23.378], [3.975, -19.198, 25.023], [3.979, -19.216, 21.726], [2.323, -18.246, 23.363], [2.326, -16.337, 25.012], [2.33, -16.343, 21.7], [0.674, -15.386, 23.354], [0.677, -13.486, 25.019], [0.669, -13.474, 21.705], [-0.976, -12.525, 23.374], [-0.978, -10.617, 25.03], [-0.968, -10.614, 21.734], [8.935, -23.967, 23.36], [8.932, -22.064, 25.024], [8.929, -22.046, 21.723], [7.276, -21.104, 23.373], [7.278, -19.198, 25.028], [7.286, -19.201, 21.71], [5.631, -18.248, 23.366], [5.626, -16.337, 25.014], [5.628, -16.347, 21.701], [-0.314, 0.031, 18.214], [-0.701, -3.534, 18.157], [5.488, -4.242, 18.145], [-1.158, -7.104, 18.233], [5.054, -7.821, 18.225], [-1.546, -10.698, 18.143], [4.659, -11.418, 18.153], [4.211, -14.987, 18.225], [1.328, -12.834, 17.556], [2.547, -2.103, 17.656], [7.091, -17.125, 17.658], [2.153, -5.686, 17.559], [8.345, -6.399, 17.574], [1.726, -9.245, 17.666], [7.918, -9.957, 17.661], [7.526, -13.553, 17.535], [-1.158, -12.621, 16.24], [0.118, -1.763, 16.234], [4.66, -16.775, 16.236], [-0.336, -5.463, 16.258], [5.864, -6.174, 16.249], [-0.709, -8.903, 16.249], [5.486, -9.621, 16.247], [5.031, -13.343, 16.249], [9.622, -8.418, 16.044], [9.244, -11.827, 16.042], [3.871, -3.988, 16.031], [8.793, -15.611, 16.05], [3.43, -7.717, 16.05], [8.409, -19.023, 16.028], [3.046, -11.128, 16.04], [2.597, -14.876, 16.046], [0.172, -14.515, 14.67], [1.389, -3.783, 14.749], [5.93, -18.8, 14.744], [0.995, -7.36, 14.688], [7.19, -8.072, 14.68], [0.566, -10.926, 14.756], [6.758, -11.644, 14.761], [6.367, -15.232, 14.676], [8.781, -20.94, 14.127], [10.07, -10.207, 14.054], [3.051, -16.654, 14.054], [9.597, -13.783, 14.157], [4.236, -5.921, 14.138], [9.254, -17.378, 14.057], [3.883, -9.499, 14.06], [3.405, -13.066, 14.145], [0.351, -12.724, 11.098], [1.59, -1.996, 11.098], [6.132, -17.016, 11.098], [1.177, -5.572, 11.098], [7.371, -6.287, 11.098], [0.764, -9.148, 11.098], [6.958, -9.864, 11.098], [6.545, -13.44, 11.098], [10.292, -8.436, 10.48], [9.879, -12.013, 10.48], [4.51, -4.145, 10.48], [9.466, -15.589, 10.48], [4.098, -7.721, 10.48], [9.053, -19.165, 10.48], [3.685, -11.298, 10.48], [3.272, -14.874, 10.48], [-0.49, -14.44, 9.154], [0.749, -3.71, 9.154], [5.292, -18.731, 9.154], [0.336, -7.287, 9.154], [6.531, -8.002, 9.154], [-0.076, -10.863, 9.154], [6.118, -11.578, 9.154], [5.705, -15.155, 9.154], [1.946, -12.909, 8.941], [1.533, -16.485, 8.941], [7.727, -17.2, 8.941], [2.772, -5.756, 8.941], [7.314, -20.777, 8.941], [2.358, -9.332, 8.941], [8.553, -10.048, 8.941], [8.14, -13.624, 8.941], [9.746, -21.057, 7.581], [10.984, -10.328, 7.581], [3.964, -16.766, 7.581], [10.572, -13.905, 7.581], [5.203, -6.037, 7.581], [10.158, -17.481, 7.581], [4.79, -9.613, 7.581], [4.377, -13.189, 7.581], [1.114, -14.625, 7.0], [2.353, -3.896, 7.0], [6.896, -18.916, 7.0], [1.94, -7.472, 7.0], [8.134, -8.187, 7.0], [1.527, -11.048, 7.0], [7.722, -11.764, 7.0], [7.309, -15.34, 7.0]]}, "structure_after_dft": {"cell_A": [[-1.652, -14.305, 0.0], [11.563, -8.583, 0.0], [0.0, 0.0, 32.031]], "symbols": ["Mo", "Se", "Se", "Mo", "Se", "Se", "Mo", "Se", "Se", "Mo", "Se", "Se", "Mo", "Se", "Se", "Mo", "Se", "Se", "Mo", "Se", "Se", "Mo", "Se", "Se", "Mo", "Se", "Se", "Mo", "Se", "Se", "Mo", "Se", "Se", "Mo", "Se", "Se", "Mo", "Se", "Se", "Mo", "Se", "Se", "Mo", "Se", "Se", "Mo", "Se", "Se", "Mo", "Se", "Se", "Mo", "Se", "Se", "Mo", "Se", "Se", "Te", "Te", "Te", "Te", "Te", "Te", "Te", "Te", "Te", "Te", "Te", "Te", "Te", "Te", "Te", "Te", "Mo", "Mo", "Mo", "Mo", "Mo", "Mo", "Mo", "Mo", "Mo", "Mo", "Mo", "Mo", "Mo", "Mo", "Mo", "Mo", "Te", "Te", "Te", "Te", "Te", "Te", "Te", "Te", "Te", "Te", "Te", "Te", "Te", "Te", "Te", "Te", "Te", "Te", "Te", "Te", "Te", "Te", "Te", "Te", "Te", "Te", "Te", "Te", "Te", "Te", "Te", "Te", "Mo", "Mo", "Mo", "Mo", "Mo", "Mo", "Mo", "Mo", "Mo", "Mo", "Mo", "Mo", "Mo", "Mo", "Mo", "Mo", "Te", "Te", "Te", "Te", "Te", "Te", "Te", "Te", "Te", "Te", "Te", "Te", "Te", "Te", "Te", "Te"], "positions_A": [[2.329, -29.691, 23.286], [2.331, -27.787, 24.949], [2.324, -27.772, 21.64], [0.672, -26.829, 23.301], [0.682, -24.932, 24.973], [0.675, -24.919, 21.647], [-0.965, -23.966, 23.325], [-0.98, -22.054, 24.974], [-0.969, -22.068, 21.65], [7.281, -32.554, 23.316], [7.276, -30.639, 24.962], [7.28, -30.657, 21.645], [5.628, -29.69, 23.294], [5.633, -27.782, 24.95], [5.627, -27.783, 21.63], [3.983, -26.826, 23.296], [3.987, -24.926, 24.963], [3.989, -24.905, 21.656], [2.326, -23.972, 23.315], [2.319, -22.064, 24.976], [2.316, -22.061, 21.671], [0.67, -21.101, 23.316], [0.671, -19.187, 24.959], [0.679, -19.204, 21.636], [-0.975, -18.246, 23.29], [-0.973, -16.34, 24.946], [-0.975, -16.336, 21.628], [8.934, -29.7, 23.303], [8.934, -27.782, 24.948], [8.934, -27.801, 21.641], [7.282, -26.831, 23.289], [7.294, -24.93, 24.955], [7.284, -24.918, 21.633], [5.641, -23.965, 23.31], [5.634, -22.067, 24.977], [5.633, -22.059, 21.651], [3.979, -21.12, 23.324], [3.976, -19.198, 24.967], [3.985, -19.223, 21.672], [2.327, -18.247, 23.3], [2.331, -16.336, 24.947], [2.331, -16.344, 21.626], [0.679, -15.386, 23.289], [0.682, -13.489, 24.961], [0.67, -13.474, 21.638], [-0.973, -12.527, 23.318], [-0.974, -10.618, 24.977], [-0.961, -10.613, 21.684], [8.936, -23.968, 23.295], [8.934, -22.068, 24.967], [8.926, -22.041, 21.664], [7.277, -21.101, 23.319], [7.28, -19.196, 24.975], [7.286, -19.202, 21.646], [5.635, -18.248, 23.309], [5.628, -16.333, 24.952], [5.634, -16.35, 21.632], [-0.289, 0.017, 18.154], [-0.71, -3.529, 18.16], [5.476, -4.24, 18.141], [-1.126, -7.109, 18.172], [5.084, -7.831, 18.161], [-1.567, -10.698, 18.144], [4.636, -11.416, 18.164], [4.239, -14.995, 18.163], [1.309, -12.835, 17.581], [2.547, -2.11, 17.58], [7.092, -17.127, 17.58], [2.142, -5.682, 17.585], [8.334, -6.397, 17.583], [1.724, -9.256, 17.592], [7.915, -9.975, 17.592], [7.507, -13.549, 17.582], [-1.152, -12.563, 16.229], [0.095, -1.826, 16.219], [4.637, -16.834, 16.218], [-0.319, -5.396, 16.239], [5.876, -6.114, 16.229], [-0.735, -8.964, 16.239], [5.459, -9.693, 16.239], [5.042, -13.272, 16.239], [9.637, -8.37, 16.013], [9.227, -11.933, 16.013], [3.859, -4.068, 15.998], [8.817, -15.507, 16.017], [3.448, -7.643, 16.017], [8.398, -19.09, 15.997], [3.03, -11.22, 16.012], [2.618, -14.803, 16.012], [0.163, -14.516, 14.69], [1.399, -3.789, 14.69], [5.94, -18.805, 14.688], [0.99, -7.359, 14.703], [7.18, -8.082, 14.698], [0.569, -10.935, 14.704], [6.765, -11.654, 14.704], [6.361, -15.223, 14.695], [8.797, -20.955, 14.076], [10.032, -10.221, 14.074], [3.017, -16.652, 14.069], [9.632, -13.793, 14.083], [4.26, -5.932, 14.075], [9.218, -17.364, 14.08], [3.844, -9.502, 14.084], [3.431, -13.079, 14.083], [0.351, -12.724, 11.185], [1.59, -1.996, 11.185], [6.132, -17.016, 11.185], [1.177, -5.572, 11.185], [7.371, -6.287, 11.185], [0.764, -9.148, 11.185], [6.958, -9.864, 11.185], [6.545, -13.44, 11.185], [10.292, -8.436, 10.568], [9.879, -12.013, 10.568], [4.51, -4.145, 10.568], [9.466, -15.589, 10.568], [4.098, -7.721, 10.568], [9.053, -19.165, 10.568], [3.685, -11.298, 10.568], [3.272, -14.874, 10.568], [-0.49, -14.44, 9.255], [0.749, -3.71, 9.255], [5.292, -18.731, 9.255], [0.336, -7.287, 9.255], [6.531, -8.002, 9.255], [-0.076, -10.863, 9.255], [6.118, -11.578, 9.255], [5.705, -15.155, 9.255], [1.946, -12.909, 9.028], [1.533, -16.485, 9.028], [7.727, -17.2, 9.028], [2.772, -5.756, 9.028], [7.314, -20.777, 9.028], [2.358, -9.332, 9.028], [8.553, -10.048, 9.028], [8.14, -13.624, 9.028], [9.746, -21.057, 7.684], [10.984, -10.328, 7.684], [3.964, -16.766, 7.684], [10.572, -13.905, 7.684], [5.203, -6.037, 7.684], [10.158, -17.481, 7.684], [4.79, -9.613, 7.684], [4.377, -13.189, 7.684], [1.114, -14.625, 7.101], [2.353, -3.896, 7.101], [6.896, -18.916, 7.101], [1.94, -7.472, 7.101], [8.134, -8.187, 7.101], [1.527, -11.048, 7.101], [7.722, -11.764, 7.101], [7.309, -15.34, 7.101]]}}], "run_times": ["starting structure from the learned potential PET-MAD, 2 runs (132 to 153 atoms): 52 to 58 s each on 16 vCPUs (AMD EPYC).", "r²SCAN+rVV10 relaxation in our DFT code, 3 runs (132 to 153 atoms): 919 to 5,411 s each on 60 vCPUs (AMD EPYC).", "r²SCAN+rVV10 single point in our DFT code, 2 runs (132 to 153 atoms): 228 to 283 s each on 60 vCPUs (AMD EPYC).", "r²SCAN+rVV10 single points on the whole and its two parts in our DFT code, 2 runs (132 to 153 atoms): 161 to 313 s each on 60 vCPUs (AMD EPYC)."]}